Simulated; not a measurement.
{"formula": "Ti2TlC", "space_group": "P6_3/mmc", "property": "Bader charges", "method": {"name": "r²SCAN, with Bader's analysis of the density", "program": "our DFT code", "known_error": "In our tests on over 100 crystals, our DFT code's and VASP's mean charges of an element differed by 0.01 e in the median, and by about 0.3 e at most, in perchlorates, where our DFT code's match a calculation with all the electrons."}, "notes": ["A Bader charge is not an oxidation state: in a salt it's usually smaller, and in an alloy it also counts how the atoms share the space.", "Our own script averages the atoms' charges, and gives any maximum of the density on a bond between two like atoms of a non-metal or metalloid to those atoms.", "Electrons between the atoms, as in an electride, count as an atom's unless the density has a maximum there.", "The values leave out spin–orbit coupling."], "values": {"mean_charges_e": {"Ti": 1.51, "Tl": -0.87, "C": -2.16}, "mean_basin_volumes_Å3": {"Ti": 10.1, "Tl": 26.7, "C": 14.1}}, "structure": {"cell": {"a": 3.161, "c": 14.119}, "sites": [["Ti", "4f", "1/3", "2/3", 0.5777], ["Tl", "2c", "1/3", "2/3", 0.25], ["C", "2a", 0, 0, 0]], "relaxed_in": "r²SCAN", "starting_structure": "a calculated one from the Materials Project"}, "ground_state": {"method": "r²SCAN", "program": "our DFT code", "energy_above_hull_meV_per_atom": 0, "magnetic_order": "none"}, "run_times": {"this_property": ["Our DFT code, r²SCAN single point with Bader charges (8 atoms, 1,024 k-points): 15 s on 4 vCPUs (AMD EPYC)."]}}